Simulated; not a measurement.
{"formula": "SrPt4In", "space_group": "F-43m", "property": "plasma frequency and Fermi velocity", "method": {"name": "r²SCAN", "program": "The DFT code and BoltzTraP2 26.3.1", "known_error": "In our tests on 28 metals, its plasma frequencies missed the measured ones by 13% in the median and were mostly too high, most of all in the magnets Fe and FeSn, at 1.7 and 2.6 times the measured."}, "notes": ["BoltzTraP2 interpolated the bands from 72 irreducible k-points. The sums over the Fermi surface are at 300 K, without spin–orbit coupling. The plasma frequency is Drude's, unscreened. All electrons are taken to have one mean free path λ, which isn't calculated. Correlations that make electrons heavier are left out."], "structure": {"cell": {"a": 7.684}, "sites": [["Sr", "4a", 0, 0, 0], ["Pt", "16e", 0.6244, 0.6244, 0.6244], ["In", "4c", 0.25, 0.25, 0.25]], "relaxed_in": "r²SCAN", "starting_structure": "a calculated one from the Alexandria database"}, "values": {"plasma_frequency_eV": 3.8, "rms_fermi_velocity_1e5_m_per_s": 5.75, "resistivity_times_mean_free_path_1e-16_ohm_m2": 20.3}, "ground_state": {"method": "r²SCAN", "program": "dft", "energy_above_hull_meV_per_atom": 49, "magnetic_order": "none"}, "notes_on_the_results": {"notes": ["On their own k-mesh, these sums have 0.32 states per eV and atom at the Fermi level."]}, "run_times": {"this_property": ["r²SCAN single point with band energies, 3 runs (6 atoms, 7×7×7 k-mesh): from 9 s (bands at 35 k-points) to 36 s (bands at 320 k-points) on 4 vCPUs (AMD EPYC), summing to 57 s.", "BoltzTraP2, band interpolation and Boltzmann transport, 2 runs (6 atoms, 6 bands): 6 s (35 irreducible k-points) and 6 s (72 irreducible k-points) on 4 vCPUs (AMD EPYC).", "Together these used 4.6 vCPU-minutes."]}}